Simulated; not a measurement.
{"formula": "ScCuGe", "space_group": "Pnma", "property": "electric field gradients and quadrupole couplings", "method": {"name": "r²SCAN", "program": "dft", "known_error": "In our tests on 74 crystals, 83 quadrupole couplings of various elements lay typically 10% from the measured ones, and within 25% four times in five, though small ones can be far off."}, "notes": ["The gradients are for atoms at rest. Vzz is the tensor's principal value of largest size. A coupling is the size of eQVzz/h, for the isotope's tabulated quadrupole moment Q (Stone, IAEA, INDC(NDS)-0833, 2021)."], "caution": "Some of these results are doubtful; see the notes after them.", "values": {"sites": {"Sc": {"Vzz_1e21_V_per_m2": -1.06, "asymmetry": 0.74, "isotope": "45Sc", "quadrupole_coupling_size_MHz": 5.66, "highest_NQR_line_MHz": 1.14}, "Cu": {"Vzz_1e21_V_per_m2": -1.18, "asymmetry": 0.48, "Vzz_axis": "at 56° to its shortest bond (to Ge)", "isotope": "63Cu", "quadrupole_coupling_size_MHz": 6.26, "highest_NQR_line_MHz": 3.25}, "Ge": {"Vzz_1e21_V_per_m2": 7.03, "asymmetry": 0.27, "isotope": "73Ge", "quadrupole_coupling_size_MHz": 33.3, "highest_NQR_line_MHz": 5.52}}}, "structure": {"cell": {"a": 6.634, "b": 3.988, "c": 7.354}, "sites": [["Sc", "4c", 0.0141, 0.25, 0.1943], ["Cu", "4c", 0.1471, 0.25, 0.5633], ["Ge", "4c", 0.2626, 0.25, 0.8875]], "relaxed_in": "r²SCAN", "starting_structure": "a calculated one from the Open Quantum Materials Database"}, "ground_state": {"method": "r²SCAN", "program": "dft", "energy_above_hull_meV_per_atom": 14, "magnetic_order": "none"}, "notes_on_the_results": {"notes": ["By Löwdin's projections, Cu's d orbitals hold 9.70 electrons, and dxy + dx²−y² − (dxz + dyz)/2 − dz² is +0.01, with z along the axis of Vzz. These counts move charge from anions to cations, so they compare only between sites with like neighbours, and to about 0.03 electron. A positive imbalance makes Vzz more positive, but uneven p orbitals, which aren't counted, often outweigh it.", "At Sc and Ge, a coarser mesh of k-points may change the gradient by up to a quarter, or by 0.04 × 10²¹ V/m² where it is small.", "The remaining notes are on the crystal's structure and ground state.", "The crystal lies 14 meV per atom above another structure of this formula, one built by analogy with a form of ScAuGe, in space group P6_3mc.", "Another structure of this formula, one from the Materials Project in space group P-62m, lies 13 meV per atom below the crystal."]}, "run_times": {"this_property": ["r²SCAN single point with electric field gradients (12 atoms, 924 k-points): 27 s on 16 vCPUs (Intel Xeon).", "r²SCAN single point with electric field gradients (12 atoms, 450 k-points): 52 s on 4 vCPUs (Intel Xeon).", "r²SCAN single point (12 atoms, 450 k-points): 71 s on 4 vCPUs (Intel Xeon).", "Together these used 15 vCPU-minutes."]}}